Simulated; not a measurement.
{"formula": "CoSi", "space_group": "Pm-3m", "property": "surface energy and work function", "of": {"face": "(1 1 1)", "termination": "half a plane of Co, with Si at 0.80 Å beneath it as cut"}, "method": {"name": "r²SCAN on a slab", "program": "dft", "known_error": "In our r²SCAN tests on four faces of Fe and Ni, work functions were 0.25 to 1.0 eV too low, and Fe's mean surface energy matched measurement; other magnets' are untested."}, "notes": ["The slab was started in the crystal's magnetic order, and no other was tried at the face.", "The surface stress is rough: in our test on one face of a metal, it went from 0.8 to 1.9 N/m with the mesh and the thickness.", "The moments are sizes, for each element's outermost atoms, however deep those lie. Each is within a sphere whose radius is about 0.4 of its atom's shortest bond, so a change in that bond at the face changes the value by that alone.", "The cut leaves half of one plane on each side, and a face that ends in a whole plane can have very different values.", "The cut breaks 45.4 Co–Si (2.39 Å) and 22.7 Co–Co (2.76 Å) bonds per nm², for the two new faces together.", "The slab is bare and stoichiometric. A learned potential (PET-OMat) chose its cut and starting positions, from which r²SCAN relaxed it. A reconstruction may have been missed, and no other thickness was tried.", "The remaining notes are on the crystal's structure and ground state.", "A real form can lie above another if it is made at high pressure or temperature. DFT can also misrank two forms, as r²SCAN puts rutile above anatase, and hcp Co above bcc.", "r²SCAN puts the magnetic metals Cr, Fe and Co too low in energy beside many of their compounds, so one that has been made can seem unstable, most of all where that element is among its competing phases.", "r²SCAN can give a metal moments that are too large, or that the real one lacks, and can choose the wrong order."], "caution": "The crystal's structure or ground state is in some doubt; see the notes after the results.", "values": {"surface_energy_J_per_m2": 1.38, "work_function_eV": 4.59, "tensile_surface_stress_averaged_over_directions_N_per_m": 4.2, "outer_atoms_move_out_from_slab_middle_A": {"Co": -0.36}, "moment_within_spheres_of_topmost_atoms_μB": {"Co": 0.1}, "their_moment_within_spheres_in_the_crystal_μB": {"Co": 0.97}}, "measured": ["Measured on CoSi (P213): work function 4.87 eV (polycrystal)."], "structure": {"cell": {"a": 2.763}, "sites": [["Co", "1a", 0, 0, 0], ["Si", "1b", 0.5, 0.5, 0.5]], "relaxed_in": "r²SCAN", "starting_structure": "a calculated one from the Materials Project", "slab": {"atoms": 28, "thickness_A": 11.2, "surface_cell": {"a": 3.91, "b": 6.77, "gamma": 90.0}}}, "ground_state": {"method": "r²SCAN", "program": "dft", "energy_above_hull_meV_per_atom": 154, "magnetic_order": "ferromagnetic"}, "notes_on_the_results": {"notes": ["Another cut of this face gives 1.52 J/m².", "The remaining notes are on the crystal's structure and ground state.", "The crystal lies 154 meV per atom above another structure of this formula, a measured one (COD 1010036) in space group P2_13."]}, "run_times": {"this_property": ["The learned potential PET-OMat, first guess at the structure, which DFT may not use (2 atoms): 11 s on 4 vCPUs (AMD EPYC).", "The learned potential PET-OMat, screening and relaxations of candidate slabs, 3 runs (at most 96 atoms): from 18 s (1 face) to 41 s (7 faces) on 16 vCPUs (AMD EPYC), summing to 79 s.", "r²SCAN relaxation in a fixed cell, 4 runs (spin-polarised, cell with vacuum): from 21 s (14 atoms, 140 k-points, 5 steps) to 74 s (28 atoms, 60 k-points, 8 steps) on 16 vCPUs (AMD EPYC), summing to 3.2 min.", "r²SCAN single point, 4 runs (spin-polarised): from 18 s (2 atoms, 9,520 k-points) to 96 s (4 atoms, 4,592 k-points) on 4 vCPUs (AMD EPYC), summing to 3.0 min.", "r²SCAN single point, 3 runs (spin-polarised, cell with vacuum): from 45 s (24 atoms, 196 k-points) to 76 s (28 atoms, 112 k-points) on 16 vCPUs (AMD EPYC), summing to 3.1 min.", "Together these used 2.3 vCPU-hours.", "These runs were for 4 cuts of its faces together."]}}